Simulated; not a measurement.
{"formula": "AgCuAl2Te4", "space_group": "I-42m", "property": "band gap", "method": {"name": "HSE06, without phonons or spin–orbit coupling, but for the values that name the coupling", "program": "dft", "known_error": "In our tests on 80 compounds of Cu or Ag, HSE06 missed the measured gap by 0.35 eV on average, and was usually too narrow."}, "notes": ["The change that spin–orbit coupling makes to the gap is from HSE06 made self-consistent with it."], "structure": {"cell": {"a": 6.072, "c": 12.382}, "sites": [["Ag", "2a", 0, 0, 0], ["Cu", "2b", 0, 0, 0.5], ["Al", "4d", 0, 0.5, 0.25], ["Te", "8i", 0.2368, 0.2368, 0.3747]], "relaxed_in": "r²SCAN+rVV10", "starting_structure": "a calculated one from the Alexandria database"}, "values": {"band_gap_eV": 1.5, "gap_type": "direct", "valence_top_at": "Γ", "conduction_bottom_at": "Γ", "least_direct_gap_eV": 1.5, "band_gap_with_spin_orbit_eV": 1.28, "least_direct_gap_with_spin_orbit_eV": 1.28}, "ground_state": {"method": "r²SCAN+rVV10", "program": "dft", "energy_above_hull_meV_per_atom": 22, "band_gap_eV": 1.03, "band_gap_with_spin_orbit_eV": 0.86, "magnetic_order": "none"}, "run_times": {"this_property": ["HSE06 single point with band energies (8 atoms, 75 k-points, bands at 3 k-points): 33 s on 16 vCPUs (AMD EPYC).", "HSE06 single point (8 atoms, 16 k-points): 9 s on 16 vCPUs (AMD EPYC).", "HSE06+SOC single point (8 atoms, 16 k-points): 42 s on 16 vCPUs (AMD EPYC).", "Together these used 22 vCPU-minutes."]}}